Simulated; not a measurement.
{"formula": "ZnP2", "space_group": "P2_1/c", "property": "point defect", "of": {"defect": "O on P's site", "site": ["P", "4e", 0.0766, 0.744, 0.8948]}, "method": {"name": "HSE06 supercell at one k-point, with the atoms relaxed from where r²SCAN left them after a search in PBEsol, and corrected for its size, with r²SCAN's changes of energy in a larger supercell of 96 atoms", "program": "VASP 6.6.1, with our DFT code for the band gap and the permittivities, and pydefect 0.10.1 for the correction", "known_error": "Twenty donors' levels were 0.13 eV from measured ones on average, but the eight deeper than 0.1 eV were 0.3 off and the worst 1.2; those tests had no larger supercell and no relaxation in the hybrid."}, "notes": ["Only the nearest neighbours are listed, so longer bonds may be left out. An element's sites are numbered in the order in which the structure lists them."], "caution": "Some of these results are doubtful; see the notes after them.", "structure": {"cell": {"a": 8.811, "b": 7.264, "c": 7.533, "beta": 102.34}, "sites": [["Zn", "4e", 0.082, 0.2471, 0.3945], ["Zn", "4e", 0.3923, 0.5962, 0.2243], ["P", "4e", 0.0766, 0.744, 0.8948], ["P", "4e", 0.2351, 0.5191, 0.44], ["P", "4e", 0.242, 0.5157, 0.9282], ["P", "4e", 0.3756, 0.573, 0.7165]], "relaxed_in": "r²SCAN", "starting_structure": "a calculated one from the Materials Project"}, "values": {"host_band_gap_eV": 1.44, "stable_charges": [1, 0, -1], "transition_levels": [{"charges": "+1/0", "above_valence_band_eV": 0.46, "below_conduction_band_eV": 0.98}, {"charges": "0/-1", "above_valence_band_eV": 0.97, "below_conduction_band_eV": 0.47}], "capture_of_a_carrier": {"charge_before": -1, "captures": "hole", "zero_phonon_line_eV": 0.97, "relaxation_energy_eV": 0.38, "mean_phonon_energy_meV": 22, "huang_rhys_factor": 16.9, "classical_barrier_to_nonradiative_capture_eV": 0.23, "emission_peak_if_radiative_eV": 0.59, "emission_width_at_300_K_eV": 0.34}}, "ground_state": {"method": "r²SCAN", "program": "our DFT code", "energy_above_hull_meV_per_atom": 0, "magnetic_order": "none"}, "notes_on_the_results": {"notes": ["Charges from +1 to −1 were calculated, in a supercell of 48 atoms whose images lie 10.3 Å apart. There, at one mean-value k-point, away from Γ, VASP relaxed 40 defect structures with PBEsol, and then, with r²SCAN, the best at each charge that the defect held. A relaxation stops, often at its first step in the second functional, once it is predicted to gain under 4 meV more in the first or 8 meV in the second, and that gain is counted. One that runs out of steps may have up to 50 meV left. The size correction (after Kumagai and Oba) uses a static permittivity of 9.7 to 10.9 by axis. Each of three sites of P had its own search through the charges. The numbers here are for the site P1, on which the defect costs least in r²SCAN, to within 0.05 eV, at a charge of 0. Of the four sites that P has, only three were calculated.", "VASP then relaxed the perfect cell and three of the defect's structures in HSE06, on the same lattice. The perfect cell's atoms moved by up to 0.02 Å, which gained 0.05 eV, and the defect's structures were given the same moves beforehand. The valence-band top is the perfect cell's highest level, moved by r²SCAN's step from its k-point to the true top. The gap of 1.44 eV is HSE06's by our DFT code on r²SCAN's structure, less the 0.01 eV by which relaxing narrowed it at the cell's k-point.", "With r²SCAN, VASP also relaxed the states that are stable or nearly so in a larger supercell, of 96 atoms whose images lie 12.6 Å apart, and corrected them likewise. That changed their energies by +0.05 eV at +1, +0.03 eV at 0 and +0.11 eV at −1. HSE06 wasn't run in that cell, and its energies at those charges are given the same changes.", "As the Fermi level rises through the gap, the defect's charge goes from +1 to 0, then −1. (+1/0) lies 0.46 eV above the valence-band top and 0.98 eV below the conduction-band bottom. (0/−1) lies 0.97 eV above the valence-band top and 0.47 eV below the conduction-band bottom.", "Counting from the valence-band top, the study from r²SCAN's energies, in HSE06's gap of 1.45 eV on r²SCAN's structure, has (+1/0) at 0.28 eV; (0/−1) at 1.00 eV.", "At a charge of +1, it has 2 P at 1.73 Å, where P had 2 P at 2.18 Å and 2 Zn at 2.33 Å, and lies 0.4 Å off the site. At a charge of 0, with one unpaired electron and 64% of the atoms' spin on one P, it has 1 P at 1.64 Å and 2 Zn at 2.07 to 2.10 Å, where P had 2 P at 2.18 Å and 2 Zn at 2.33 Å, and lies 0.5 Å off the site. At a charge of −1, it has 1 P at 1.64 Å and 2 Zn at 2.05 to 2.08 Å, where P had 2 P at 2.18 Å and 2 Zn at 2.33 Å, and lies 0.5 Å off the site, and one P atom has moved 1.0 Å away from the defect's site.", "The defect's own relaxation in HSE06 gained 0.01 eV at +1, 0.01 eV at 0 and 0.02 eV at −1.", "At a charge of −1 the defect can capture a hole from the valence-band top, which frees 0.97 eV. The atoms then move, by 3.7 amu^½ Å in mass-weighted distance, and give 0.38 eV to phonons, so the emission peaks at 0.59 eV. Of that relaxation, 0.02 eV is the correction for the cell's size, mostly for the ions' polarisation beyond it. The motion and its forces are only those within the cell. By the forces that set off that motion, the phonons' mean energy is 22 meV, and so the Huang–Rhys factor is 17. That makes the band 0.22 eV wide at half its height in the cold, and 0.34 eV at 300 K. The two states' parabolas cross 0.23 eV up, which is the classical barrier to capture without light. Any error in HSE06's gap passes into these energies. Stiff modes rule the phonons' mean energy, so the Huang–Rhys factor is a lower bound. In our one test, HSE06 put the emission of C in GaN 0.6 eV too low.", "The levels on the other sites are only for information, and are from r²SCAN's energies in the first supercell, counted from HSE06's valence-band top. On P3 it costs 0.20 eV more in mid-gap, and has (+1/−1) at 0.40 eV. On P4 it costs 0.25 eV more in mid-gap, and has (0/−1) at 0.42 eV.", "Another form of this crystal is 1 meV per atom lower, so this one may be unstable to a distortion that this supercell can't hold.", "The remaining notes are on the crystal's structure and ground state.", "At its size, the gap in r²SCAN is typically 20 to 40% too narrow, by our tests, and can be under half the real one."]}, "run_times": {"this_property": ["Our DFT code, r²SCAN single point (24 atoms, 24 k-points): 12 s on 4 vCPUs (AMD EPYC).", "Our DFT code, HSE06 single point with band energies (24 atoms, 36 k-points, bands at 2 k-points): 2.0 min on 32 vCPUs (AMD EPYC).", "Our DFT code, r²SCAN single point with band energies (24 atoms, 40 k-points, bands at 4 k-points): 10 s on 16 vCPUs (AMD EPYC).", "Our DFT code, r²SCAN DFPT Γ-point phonons, permittivity and Born charges with their ground state (24 atoms, 54 k-points, 250-point k-mesh for the density and further k-points of its own for the field's response): 8.6 min on 16 vCPUs (AMD EPYC).", "pydefect, finite-size charge corrections, 41 runs: 2 to 4 s each on 4 vCPUs (AMD EPYC), summing to 98 s.", "Its runs, timed or not, include those on the perfect crystal, and the semilocal search for the defect's structures."]}}